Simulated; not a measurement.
{"formula": "Ga4Sb3As", "space_group": "P-43m", "property": "Seebeck coefficient against doping and temperature", "of": {"carriers": "holes"}, "method": {"name": "Boltzmann equation at a constant relaxation time, on r²SCAN's bands with spin–orbit coupling and without rVV10", "program": "The DFT code and BoltzTraP2 26.3.1", "known_error": "In our tests on six undoped semimetals at 300 K, it had the wrong sign in four, and missed the measured coefficients by 9 to 177 μV/K. In later tests with the DFT code on ScAs and WSi₂, whose bands overlap by over 1 eV, it had the right signs, and missed their small coefficients by up to 7 μV/K. In our tests on 18 doped crystals with gaps under 1 eV in r²SCAN, it missed 76 measured coefficients by 24 μV/K in the median, and nine in ten by under 100."}, "notes": ["BoltzTraP2 interpolated the bands from 116 k-points that symmetry leaves distinct, and misses further points near the edges by about 1 meV.", "Each mass is that of one parabolic band with as many holes and the same conductivity or Seebeck coefficient. Those are of the holes alone, and count the undoped crystal's own among them.", "While one sign of carrier conducts, the coefficient depends on how the relaxation time changes with energy, and not on its length. The second set of values has scattering in proportion to the density of states, which in doped crystals missed measurements by more, nearly always falling short, and sometimes had the wrong sign. Among undoped semimetals it had the measured sign in CoSi, NbP, NbAs, TaAs and ScAs, but on r²SCAN's bands not in Fe₂VAl.", "Doping only moves the Fermi level in the static crystal's bands, which is crude at 10²¹ per cm³. Phonon drag and polarons are left out, and whether the crystal can be so doped or so heated isn't calculated.", "The remaining notes are on the crystal's structure and ground state.", "With spin–orbit coupling a gap in r²SCAN+rVV10 is usually too narrow, so it needn't be nearer the real one than the gap without."], "caution": "Some of these results are doubtful; see the notes after them.", "structure": {"cell": {"a": 5.993}, "sites": [["Ga", "4e", 0.241, 0.241, 0.241], ["Sb", "3c", 0, 0.5, 0.5], ["As", "1a", 0, 0, 0]], "relaxed_in": "r²SCAN+rVV10", "starting_structure": "an ordered model of a disordered alloy, made by putting other elements into a structure from the Materials Project or the Crystallography Open Database and relaxing it with the learned potential PET-OMat"}, "values": {"net_doping_per_cm3": [1e+18, 1e+19, 1e+20, 1e+21], "seebeck_coefficient_microvolt_per_K": {"300 K": [8, 89, 70, 26], "600 K": [-1, 55, 126, 52], "900 K": [-4, 31, 152, 78]}, "seebeck_coefficient_with_scattering_by_density_of_states_microvolt_per_K": {"300 K": [-82, -59, 31, 4], "600 K": [-77, -76, 27, 11], "900 K": [-72, -73, -12, 21]}, "conductivity_over_relaxation_time_1e18_per_ohm_m_s": {"300 K": [1.2, 1.4, 7.8, 60], "600 K": [2.4, 2.5, 7.7, 59], "900 K": [4.1, 4.1, 8.0, 58]}, "undoped_seebeck_coefficient_microvolt_per_K": {"300 K": -4, "600 K": -7, "900 K": -8}, "undoped_seebeck_coefficient_with_scattering_by_density_of_states_microvolt_per_K": {"300 K": -82, "600 K": -77, "900 K": -72}, "undoped_conductivity_over_relaxation_time_1e18_per_ohm_m_s": {"300 K": 1.2, "600 K": 2.4, "900 K": 4.1}, "undoped_carriers_of_each_sign_per_cm3": {"300 K": 4.3e+18, "600 K": 9.9e+18, "900 K": 1.8e+19}, "fermi_level_below_the_valence_band_top_eV": {"300 K": [0.0, 0.03, 0.16, 0.52], "600 K": [-0.03, 0.0, 0.14, 0.51], "900 K": [-0.06, -0.04, 0.11, 0.49]}, "conductivity_mass_in_electron_masses": {"300 K": [0.32, 0.32, 0.36, 0.47], "600 K": [0.35, 0.35, 0.38, 0.48], "900 K": [0.37, 0.38, 0.39, 0.49]}, "seebeck_mass_in_electron_masses": {"300 K": [0.45, 0.45, 0.52, 0.86], "600 K": [0.5, 0.5, 0.56, 0.88], "900 K": [0.57, 0.57, 0.61, 0.91]}, "highest_power_factor_over_relaxation_time_1e10_W_per_m_K2_s": {"300 K": 4.2, "600 K": 16, "900 K": 36}, "doping_at_that_power_factor_per_cm3": {"300 K": 5e+20, "600 K": 1e+21, "900 K": 1e+21}, "seebeck_coefficient_at_that_power_factor_microvolt_per_K": {"300 K": 36, "600 K": 52, "900 K": 78}, "with_a_coefficient_of_at_least_100_microvolt_per_K": {"highest_power_factor_over_relaxation_time_1e10_W_per_m_K2_s": {"300 K": 3.6, "600 K": 14, "900 K": 33}, "doping_at_that_power_factor_per_cm3": {"300 K": 4e+19, "600 K": 2e+20, "900 K": 5e+20}, "seebeck_coefficient_at_that_power_factor_microvolt_per_K": {"300 K": 100, "600 K": 101, "900 K": 100}}, "overlap_of_these_bands_eV": 0.05}, "ground_state": {"method": "r²SCAN+rVV10", "program": "dft", "energy_above_hull_meV_per_atom": 24, "magnetic_order": "none"}, "notes_on_the_results": {"notes": ["The undoped crystal's own electrons and holes change the coefficient by 10 μV/K or more up to 10¹⁹ per cm³ at 300 K, up to 10¹⁹ at 600 K and up to 10²⁰ at 900 K, and the second set's often at heavier doping and lower temperature too. Those values, of which some even have their sign reversed, hang on the overlap, and on giving electrons and holes the same relaxation time. r²SCAN can close a real gap. HSE06 gives these bands a gap of 0.27 eV.", "The bands have an overlap of 0.05 eV, against a gap of 0.15 eV without spin–orbit coupling. A narrow gap or an overlap can change much with the method, and these results with it.", "Within 0.3 eV of their top, the valence bands have maxima at Γ (one valley, shared by 2 bands).", "The undoped values hang on the overlap, and the coefficient above all on the assumption that electrons and holes have the same relaxation time.", "The highest power factor is sought among the dopings of 10¹⁷ to 10²¹ per cm³ that give the coefficient the carriers' own sign, and leave the Fermi level within 0.5 eV of the overlap. At 600 and 900 K it is still rising at one of those limits. At 300, 600 and 900 K its coefficient is under 100 μV/K in size, so the carriers' own conduction of heat would leave a poor thermoelectric.", "The remaining notes are on the crystal's structure and ground state.", "In r²SCAN+rVV10, a gap as narrow as this crystal's is often half the real one, or less."]}, "run_times": {"this_property": ["r²SCAN single point, 2 runs (8 atoms): 6 s (54 k-points) and 9 s (256 k-points) on 4 vCPUs (AMD EPYC).", "r²SCAN single point with band energies, 3 runs (8 atoms, 108 k-points): from 7 s (bands at 3 k-points) to 15 s (bands at 51 k-points) on 4 vCPUs (AMD EPYC), summing to 31 s.", "r²SCAN+SOC single point with band energies, 4 runs (8 atoms, 5×5×5 k-mesh): from 11 s (bands at 19 k-points) to 19 s (bands at 54 k-points) on 16 vCPUs (AMD EPYC), summing to 56 s.", "BoltzTraP2, band interpolation and Boltzmann transport (8 atoms, 14 bands, 116 irreducible k-points): 9 s on 4 vCPUs (AMD EPYC).", "BoltzTraP2, band interpolation and search for valleys (8 atoms, 14 bands, 116 irreducible k-points): 7 s on 4 vCPUs (AMD EPYC).", "Together these used 19 vCPU-minutes."]}}